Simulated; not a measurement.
{"formula": "CsLiHgTe2", "space_group": "I-4m2", "property": "point defect", "of": {"defect": "F on Te's site"}, "method": {"name": "HSE06 supercell at one k-point, with the atoms held where r²SCAN+rVV10 left them after a search in PBEsol, and corrected for its size", "program": "VASP 6.6.1, with our DFT code for the band gap and the permittivities, and pydefect 0.10.1 for the correction"}, "notes": ["Charges from +1 to −1 were calculated, in a supercell of 50 atoms whose images lie 10.7 Å apart. There, at one mean-value k-point, away from Γ, VASP relaxed nine defect structures with PBEsol, and then, with r²SCAN+rVV10, the best at each charge that the defect held. A relaxation stops, often at its first step in the second functional, once it is predicted to gain under 4 meV more in the first or 8 meV in the second, and that gain is counted. One that runs out of steps may have up to 50 meV left. The size correction (after Kumagai and Oba) uses a static permittivity of 10.1 to 13.8 by axis.", "Only the nearest neighbours are listed, so longer bonds may be left out.", "The remaining notes are on the crystal's structure and ground state.", "Without spin–orbit coupling, a narrow gap in r²SCAN+rVV10 of a compound of Sb, Te, Hg or Tl can be too wide as well as too narrow.", "With spin–orbit coupling a gap in r²SCAN+rVV10 is usually too narrow, so it needn't be nearer the real one than the gap without."], "caution": "Some of these results are doubtful; see the notes after them.", "values": {"host_band_gap_eV": 1.5, "stable_charges": [1, -1], "further_charges_may_be_stable": true, "transition_levels": [{"charges": "+1/-1", "above_valence_band_eV": 1.46, "below_conduction_band_eV": 0.05}]}, "structure": {"cell": {"a": 4.621, "c": 15.528}, "sites": [["Cs", "2a", 0, 0, 0], ["Li", "2c", 0, 0.5, 0.25], ["Hg", "2d", 0, 0.5, 0.75], ["Te", "4e", 0, 0, 0.3593]], "relaxed_in": "r²SCAN+rVV10", "starting_structure": "a guess, made by putting other elements into another crystal's structure, and relaxing or resizing it with learned potentials"}, "ground_state": {"method": "r²SCAN+rVV10", "program": "our DFT code", "energy_above_hull_meV_per_atom": 0, "magnetic_order": "none"}, "notes_on_the_results": {"notes": ["VASP then ran HSE06 on four of the defect's structures and on the perfect cell, with the atoms held. Those are the states that were stable in r²SCAN or might become so, and the hybrid hasn't tested any other charge. The valence-band top is the perfect cell's highest level, moved by r²SCAN's step from its k-point to the true top, and the gap of 1.5 eV is HSE06's by our DFT code. These values leave out spin–orbit coupling, which narrows the ground state's gap by 0.22 eV.", "As the Fermi level rises through the gap, the defect's charge goes from +1 to −1. (+1/−1) lies 1.46 eV above the valence-band top and 0.05 eV below the conduction-band bottom. It takes more than one electron at once, but there the charge 0 lies 0.03 eV higher by a hydrogen-like estimate, so near that a negative U isn't shown.", "Counting from the valence-band top, the study from r²SCAN+rVV10's energies, in the same gap, has (+1/−1) at 1.29 eV.", "At a charge of +1, it has 2 Li at 1.79 Å and 2 Hg at 2.94 to 2.97 Å, where Te had 2 Li at 2.87 Å, 2 Hg at 2.87 Å and 4 Cs at 3.93 Å (of which 4 Cs are now 4.68 to 4.86 Å away), and lies 1.2 Å off the site. At a charge of −1, it has 2 Li at 1.84 Å and 2 Hg at 2.45 to 2.93 Å, where Te had 2 Li at 2.87 Å, 2 Hg at 2.87 Å and 4 Cs at 3.93 Å (of which 4 Cs are now 4.30 to 5.17 Å away), and lies 1.4 Å off the site, and 2 Hg atoms have moved 0.9 to 1.1 Å off their sites.", "The level (+1/−1) lies so near the conduction-band bottom that the charge −1 may not be stable.", "The remaining notes are on the crystal's structure and ground state.", "Learned potentials relaxed some other structures of this formula and put them higher, and DFT didn't calculate them, so one may still be lower."], "on_the_method": {"known_error": "Twenty donors' levels were 0.13 eV from measured ones on average, but the eight deeper than 0.1 eV were 0.3 off and the worst 1.2."}}, "run_times": {"this_property": ["Our DFT code, r²SCAN single point, 2 runs (5 atoms): 5 s (75 k-points) and 7 s (243 k-points) on 4 vCPUs (Intel Xeon).", "Our DFT code, r²SCAN single point with band energies, 3 runs (5 atoms): from 9 s (75 k-points, bands at 3 k-points) to 16 s (75 k-points, bands at 54 k-points) on 4 vCPUs (Intel Xeon), summing to 36 s.", "Our DFT code, HSE06 single point (5 atoms, 147 k-points): 51 s on 16 vCPUs (Intel Xeon).", "Our DFT code, r²SCAN DFPT Γ-point phonons, permittivity and Born charges with their ground state (5 atoms, 147 k-points, 588-point k-mesh for the density and further k-points of its own for the field's response): 61 s on 16 vCPUs (Intel Xeon).", "pydefect, finite-size charge corrections, 13 runs: 2 to 3 s each on 4 vCPUs (AMD EPYC), summing to 36 s.", "Its runs, timed or not, include those on the perfect crystal, and the semilocal search for the defect's structures."]}}